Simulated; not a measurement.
{"formula": "C6H8ClCuN2", "space_group": "C2/c", "property": "surface energy and band edges", "of": {"face": "(1 1 0)", "termination": "H (out of CH3), with 2 H (out of CuH3Cl) at 0.34 Å, CCl (out of C2Cl) at 0.61 Å, H (out of CH) at 0.83 Å, H (out of CNH2) at 1.04 Å, CH (out of CH2) at 1.60 Å, half a plane of C at 2.05 Å, H (out of NH) at 2.15 Å, C (out of CuC2H) at 2.31 Å, CuCH (out of CuC2H) at 2.49 Å, N (out of NH) at 2.68 Å, half a plane of C at 2.80 Å, N at 2.91 Å, H (out of CH2) at 3.16 Å, C at 3.51 Å, N at 3.69 Å, CNH (out of CNH2) at 3.86 Å, C (out of CH) at 4.04 Å, C (out of C2Cl) at 4.23 Å, CuHCl (out of CuH3Cl) at 4.45 Å, C at 4.67 Å, CH2 (out of CH3) at 4.92 Å and 3 H at 5.51 Å beneath it as cut"}, "method": {"name": "r²SCAN+rVV10 on a slab", "program": "dft"}, "notes": ["The cut isn't flat, but goes round some atoms.", "The cut breaks 1.8 Cu–Cl (2.48 Å) bonds per nm², for the two new faces together.", "The slab is bare and stoichiometric. A learned potential (PET-OMat) chose its cut and starting positions, from which r²SCAN+rVV10 relaxed it, with its middle held.", "The remaining notes are on the crystal's structure and ground state.", "r²SCAN binds monovalent Cu in halides too weakly against divalent Cu and the metal, by 0.3 to 0.5 eV for each Cu atom in our tests against measurement. So it makes the real CuCl, CuBr and CuI unstable, and halides with less Cu too stable.", "r²SCAN+rVV10 puts Cu's and Ag's filled d levels too high, so such a compound's gap is typically 0.6 to 1.1 eV too narrow, and can close."], "caution": "Some of these results are doubtful; see the notes after them.", "structure": {"cell": {"a": 18.705, "b": 6.97, "c": 12.394, "beta": 118.03}, "sites": [["N", "8f", 0.1305, 0.0889, 0.0436], ["N", "8f", 0.1385, 0.061, 0.7577], ["H", "8f", 0.0083, 0.2374, 0.0888], ["H", "8f", -0.007, 0.3233, 0.6074], ["H", "8f", 0.0378, 0.0787, 0.3493], ["H", "8f", 0.0816, 0.3972, 0.7406], ["H", "8f", 0.0706, 0.4462, 0.5929], ["H", "8f", 0.0851, 0.2983, 0.4173], ["H", "8f", 0.196, 0.3192, 0.1497], ["H", "8f", 0.2014, 0.189, 0.3413], ["Cu", "8f", 0.1623, 0.1529, 0.9181], ["C", "8f", 0.049, 0.1787, 0.4232], ["C", "8f", 0.0589, 0.3412, 0.6482], ["C", "8f", 0.0937, 0.0777, 0.5423], ["C", "8f", 0.0985, 0.1547, 0.6504], ["C", "8f", 0.168, 0.1835, 0.1507], ["C", "8f", 0.1714, 0.1111, 0.2559], ["Cl", "8f", 0.1996, 0.4784, 0.9585]], "relaxed_in": "r²SCAN+rVV10", "starting_structure": "a measured one from the Crystallography Open Database", "slab": {"atoms": 216, "thickness_A": 19.3, "surface_cell": {"a": 9.98, "b": 12.39, "gamma": 63.9}}}, "values": {"surface_energy_J_per_m2": null, "ionisation_energy_eV": null, "electron_affinity_eV": null}, "ground_state": {"method": "r²SCAN+rVV10", "program": "dft", "energy_above_hull_meV_per_atom": 190, "magnetic_order": "none"}, "notes_on_the_results": {"notes": ["More than 3.5 Å below the face, neighbouring atoms move 0.5 Å against each other as the slab relaxes, so it may no longer be a piece of this crystal. So its figures are unreliable, and none is given as a value.", "The remaining notes are on the crystal's structure and ground state.", "Its volume ends 5% smaller than in the measured structure from which it began. The calculation leaves out thermal and zero-point expansion."], "on_the_method": {"known_error": "None applies, since it gives no value."}}, "run_times": {"this_property": ["The learned potential PET-OMat, first guess at the structure, which DFT may not use (72 atoms): 28 s on 4 vCPUs (AMD EPYC).", "The learned potential PET-OMat, screening and relaxations of candidate slabs, 6 runs: from 9 s (at most 128 atoms) to 16 min (at most 200 atoms, 6 faces) on 16 vCPUs, summing to 30 min.", "r²SCAN+rVV10 relaxation in a fixed cell, 9 runs (cell with vacuum): from 35 s (144 atoms, 6 k-points, 7 steps) to 4.3 min (144 atoms, 4 k-points, 22 steps) on 16 vCPUs, summing to 22 min.", "r²SCAN+rVV10 single point, 15 runs: from 10 s (144 atoms, 2 k-points, cell with vacuum) to 4.2 min (216 atoms, 6 k-points, cell with vacuum) on 16 vCPUs, summing to 15 min.", "r²SCAN+rVV10 single point with band energies, 6 runs: from 10 s (72 atoms, 30 k-points, bands at 1 k-point) to 4.2 min (216 atoms, 6 k-points, bands at 14 k-points, cell with vacuum) on 16 vCPUs, summing to 11 min.", "HSE06 single point with band energies (72 atoms, 16 k-points, bands at 1 k-point): 30 s on 32 vCPUs (AMD EPYC).", "HSE06 single point, 3 runs (144 atoms, 2 k-points, cell with vacuum): 53 s to 2.9 min each on 16 vCPUs, summing to 4.9 min.", "Together these used 22 vCPU-hours.", "These runs were for 5 cuts of its faces together."]}}